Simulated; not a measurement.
{"formula": "EuZn2Sb2", "space_group": "P-3m1", "property": "Mössbauer parameters", "of": {"nucleus": "121Sb"}, "method": {"name": "r²SCAN+rVV10", "program": "dft", "known_error": "In our tests its isomer shifts missed 16 measured ones by 0.5 mm/s on average, and its quadrupole couplings missed 83 measured ones of various elements, three of them Sb's, by 10% in the median."}, "notes": ["The parameters are for atoms at rest. Velocities are for the γ ray of 37.13 keV. The coupling is eQVzz, for the ground level's tabulated quadrupole moment Q of −543 mb (Stone, IAEA, INDC(NDS)-0833, 2021).", "The hyperfine field rests on the calculated magnetic order, leaves out its orbital and dipolar parts, and isn't given as a value. At Sb in Pd₂MnSb it was 15% too large (Phys. Rev. C 13, OSTI 7362589).", "The isomer shift is against InSb, from the density at the nucleus by a straight line that is fitted to the measured shifts of 16 sites. In our tests that line put InSb itself at +0.47 mm/s, and not at zero. How well it ranks similar crystals hasn't been tested.", "Spin–orbit coupling is left out, which can move the gradients at and beside Eu and Sb. In our tests it moved some heavy elements' by next to nothing, and Bi's in Bi₂Se₃ by over half.", "The gradients are those of the magnetic state, whose order, uneven filling of the orbitals or slight distortion can give a site a gradient or an asymmetry that the structure's symmetry forbids.", "The remaining notes are on the crystal's structure and ground state.", "r²SCAN can make the volume of a compound of divalent Eu 5% too small."], "caution": "The crystal's structure or ground state is in some doubt; see the notes after the results.", "values": {"sites": {"Sb": {"isomer_shift_mm_per_s": 1.33, "quadrupole_coupling_mm_per_s": 2.75, "Vzz_1e21_V_per_m2": -6.27, "asymmetry": 0, "Vzz_axis": "along c (towards a neighbouring Zn)", "contact_hyperfine_field_T": null}}}, "structure": {"cell": {"a": 4.486, "c": 7.425}, "sites": [["Eu", "1a", 0, 0, 0], ["Zn", "2d", "1/3", "2/3", 0.3622], ["Sb", "2d", "1/3", "2/3", 0.7348]], "relaxed_in": "r²SCAN+rVV10", "starting_structure": "a calculated one from the Materials Project"}, "ground_state": {"method": "r²SCAN+rVV10", "program": "dft", "energy_above_hull_meV_per_atom": 0, "magnetic_order": "ferromagnetic", "kind_of_order_is_decided_in_this_method": false}, "notes_on_the_results": {"notes": ["At Sb the calculation gives a contact hyperfine field of −12.1 T, counted as positive along the crystal's net spin moment.", "By Löwdin's projections, Sb's valence shell holds 1.63 s and 4.33 p electrons, of which the p orbital along the axis of Vzz holds 1.49 electrons, and the two across it 1.42 each on average. These counts move charge from anions to cations, so they compare only between sites with like neighbours, and to about 0.03 electron. In our tests an imbalance of under 0.2 electron followed the gradient poorly. In a few test crystals an s electron was worth about −19 mm/s of shift, and a p electron +1.", "The remaining notes are on the crystal's structure and ground state.", "Learned potentials relaxed some other structures of this formula and put them higher, and DFT didn't calculate them, so one may still be lower.", "The magnetic order is undecided, since the lowest states are too close to rank with confidence.", "r²SCAN puts europium's filled 4f states too high, which often closes a gap, and then makes its magnetic order unreliable. In that functional the crystal's electrons nearly fill whole bands, so the real one may well be a semiconductor.", "Spin–orbit coupling takes the ground state's density of states at the Fermi level from 0.12 to 0.18 per eV per atom.", "r²SCAN+rVV10 can choose the wrong magnetic order in a metal."]}, "run_times": {"this_property": ["r²SCAN+rVV10 single point with electric field gradients, 2 runs (5 atoms, spin-polarised): 22 s (3,564 k-points) and 22 s (1,728 k-points) on 16 vCPUs (AMD EPYC).", "r²SCAN+rVV10 single point (5 atoms, 900 k-points, spin-polarised): 23 s on 16 vCPUs (AMD EPYC).", "Together these used 18 vCPU-minutes."]}}